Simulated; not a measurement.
{"formula": "Zr3SiO8", "space_group": "I-42m", "property": "point defect", "of": {"defect": "Zr on Si's site"}, "method": {"name": "DD-RSH-CAM supercell at one k-point, with the atoms held where r²SCAN left them after a search in PBEsol, and corrected for its size", "program": "VASP 6.6.1, with our DFT code for the band gap and the permittivities, and pydefect 0.10.1 for the correction", "known_error": "This sort of defect wasn't checked systematically, but donors' levels deeper than 0.1 eV were 0.4 eV from measured ones on average, and anion vacancies' 0.2 eV."}, "notes": ["Charges from +4 to −2 were calculated, in a supercell of 96 atoms whose images lie 9.9 Å apart. There, at one mean-value k-point, away from Γ, VASP relaxed 18 defect structures with PBEsol, and then, with r²SCAN, the best at each charge that the defect held. A relaxation stops, often at its first step in the second functional, once it is predicted to gain under 4 meV more in the first or 8 meV in the second, and that gain is counted. One that runs out of steps may have up to 50 meV left. The size correction (after Kumagai and Oba) uses a static permittivity of 16 to 24 by axis.", "VASP then ran DD-RSH-CAM on three of the defect's structures and on the perfect cell, with the atoms held. Those are the states that were stable in r²SCAN or might become so, and the hybrid hasn't tested any other charge. The valence-band top is the perfect cell's highest level, moved by r²SCAN's step from its k-point to the true top, and the gap of 6.7 eV is DD-RSH-CAM's by our DFT code. DD-RSH-CAM's share of exact exchange falls from 100% at short range to 22% at long range, which is the inverse of the crystal's electronic permittivity, and is half way between at 0.3 Å. Where a band edge is made of d levels whose shell isn't full, DD-RSH-CAM's gap can be far too wide: by 1 to 3 eV in the monoxides from MnO to NiO (Liu et al., 2020, J. Phys.: Condens. Matter 32, 015502). In our tests it is 0.7 eV too wide in TiO₂, whose shell is empty, and in LiCoO₂, whose cobalt has no moment, it is 6.5 eV where HSE06 gives 4.2.", "Where Zr has a partly filled d or f shell, its levels are less sure, since its structures and spins are r²SCAN's, and a hybrid too can misplace such a shell.", "An electron that might trap itself beside it wasn't sought. This Zr has no valence electron left to give once the defect's charge is 0, so at +2 the further holes are on the host's atoms, some of which may have formed a new bond. Only the nearest neighbours are listed, so longer bonds may be left out.", "The remaining notes are on the crystal's structure and ground state.", "The gap in r²SCAN is typically 20 to 30% too narrow, by our tests."], "caution": "Some of these results are doubtful; see the notes after them.", "structure": {"cell": {"a": 4.966, "c": 10.455}, "sites": [["Zr", "2a", 0, 0, 0], ["Zr", "4d", 0, 0.5, 0.25], ["Si", "2b", 0, 0, 0.5], ["O", "8i", 0.1893, 0.1893, 0.1613], ["O", "8i", 0.201, 0.201, 0.4161]], "relaxed_in": "r²SCAN", "starting_structure": "a calculated one from the Open Quantum Materials Database"}, "values": {"host_band_gap_eV": 6.75, "stable_charges": null, "transition_levels": [{"charges": "+2/0", "above_valence_band_eV": null, "below_conduction_band_eV": null}]}, "ground_state": {"method": "r²SCAN", "program": "our DFT code", "energy_above_hull_meV_per_atom": 47, "magnetic_order": "none"}, "notes_on_the_results": {"notes": ["The study in r²SCAN has these doubts. A hole traps itself beside it by 0.52 eV, and in the perfect crystal by 0.48 eV, so the defect hardly binds it, and the energy and levels at a charge of +1 aren't counted. Whether a charge more positive than 0 is stable isn't known, since that turns on an energy that this method can't give. The hybrid ran only on its structures, so a level beside a charge of +1 isn't settled here either.", "As the Fermi level rises through the gap, the defect's charge seems to go from +2 to 0. (+2/0) isn't settled, and came out 1.11 eV above the valence-band top and 5.64 eV below the conduction-band bottom. It takes more than one electron at once, but there the charge +1 lies 0.00 eV higher, so near that a negative U isn't shown. No negative state was found to be stable in the gap.", "Counting from the valence-band top, the study from r²SCAN's energies, in HSE06's gap of 5.7 eV, has (+2/+1) unsettled at 0.19 eV; (+1/0) at 0.52 eV. That puts (+1/0) 5.13 eV below HSE06's conduction-band bottom. That study's energy at a charge of +1 isn't plain r²SCAN's, whose self-interaction tends to spread a carrier. The trapped hole's energy is taken from its orbital, as calculated in the same structure without that carrier. Not all of that study's levels are settled.", "At a charge of 0, it has 4 O at 1.99 Å, where Si had 4 O at 1.66 Å. At a charge of +2, it has 6 O at 1.93 to 2.19 Å, where Si had 4 O at 1.66 Å, and lies 0.3 Å off the site, and 2 O atoms have moved 0.9 Å off their sites.", "At a charge of +2, DD-RSH-CAM leaves a force of 0.9 eV/Å, net of any in the perfect cell, on an atom, so that state might gain up to some tenths of an eV by relaxing. With self-interaction taken out, the study in r²SCAN traps a hole 0.52 eV from the valence-band top, at a charge of +1. Methods can differ by half an eV or more on such a carrier, even on one structure."]}, "run_times": {"this_property": ["Our DFT code, r²SCAN DFPT permittivity and Born charges with their ground state (12 atoms, 75 k-points, further k-points of its own for the field's response): 15 s on 4 vCPUs (AMD EPYC 9R45).", "Our DFT code, RPA@r²SCAN dielectric matrix at one q-point with its ground state (12 atoms, 9 k-points, 1,157 empty bands, 150 eV screening cutoff): 31 s on 16 vCPUs (AMD EPYC).", "Our DFT code, DD-RSH-CAM single point (12 atoms, 75 k-points): 21 s on 16 vCPUs (AMD EPYC).", "Our DFT code, DD-RSH-CAM's screened stand-in single point with band energies (12 atoms, 75 k-points, bands at 4 k-points): 60 s on 16 vCPUs (AMD EPYC).", "Our DFT code, r²SCAN single point (12 atoms, 75 k-points): 5 s on 4 vCPUs (Intel Xeon 6975P-C).", "Our DFT code, HSE06 single point with band energies (12 atoms, 75 k-points, bands at 4 k-points): 84 s on 16 vCPUs (AMD EPYC).", "Our DFT code, r²SCAN single point with band energies (12 atoms, 147 k-points, bands at 4 k-points): 6 s on 4 vCPUs (Intel Xeon 6975P-C).", "Our DFT code, r²SCAN DFPT Γ-point phonons, permittivity and Born charges with their ground state (12 atoms, 75 k-points, further k-points of its own for the field's response): 13 s on 16 vCPUs (AMD EPYC).", "pydefect, finite-size charge corrections, 23 runs: 2 to 3 s each on 4 vCPUs, summing to 67 s.", "Its runs, timed or not, include those on the perfect crystal, and the semilocal search for the defect's structures."]}}